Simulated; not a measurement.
{"series": "Loss of OMe2 from MMe3(OMe2) as a neutral molecule, in the gas", "what_changes": "the central atom, M", "about": "These values are gathered from the members' own records, and the series may have further members that aren't given here. A pair of members is compared in the methods that have both. The methods disagree on it if two put it in opposite orders, each by more than any stated margin, and it's otherwise too close to tell if one is within that margin. Signs are counted likewise. A percentage is null where the mean size is within the margin. Agreement between methods doesn't show that they're right.", "quantities": [{"quantity": "the reaction's enthalpy at 298 K, in kJ/mol", "methods_and_checks": ["Single points, in Gaussian bases, on PBE0-D3(BJ) structures, with shared vibrational and spin–orbit terms. CCSD(T) is in a triple-zeta basis, with MP2's correction to quadruple zeta. A member may never have been made. The check that follows covers only the members that are marked as within it. On 25 measured binding enthalpies of neutral ligands (mostly CO on transition metals, and amines and ethers on group 13), ωB97M-V is off by a mean of 13 kJ/mol (12%), and misses the marks that were set beforehand."], "members": [{"member": "BMe3(OMe2)", "note": "It's within the check.", "ωB97M-V": 21.2, "PBE0-D3(BJ)": 15.9, "r²SCAN-D4": 17.3, "ωB97M(2)": 23.1, "CCSD(T)": 26.1}, {"member": "AlMe3(OMe2)", "note": "It's within the check.", "ωB97M-V": 83.5, "PBE0-D3(BJ)": 78.1, "r²SCAN-D4": 82.8, "ωB97M(2)": 82.7, "CCSD(T)": 86.4}, {"member": "GaMe3(OMe2)", "note": "It's within the check.", "ωB97M-V": 52.8, "PBE0-D3(BJ)": 46.5, "r²SCAN-D4": 52.3, "ωB97M(2)": 54.1, "CCSD(T)": 56.2}, {"member": "InMe3(OMe2)", "note": "It's within the check.", "ωB97M-V": 52.1, "PBE0-D3(BJ)": 45.4, "r²SCAN-D4": 50.8, "ωB97M(2)": 52.7, "CCSD(T)": 54.1}], "agreement": {"margin": 4.0, "all methods": {"on_each_member's_sign": {"agree": 4, "disagree": 0}, "on_each_pair's_order": {"agree": 5, "disagree": 0, "too_close_to_tell": 1}}, "PBE0-D3(BJ) against ωB97M-V": {"on_each_member's_sign": {"agree": 4, "disagree": 0}, "on_each_pair's_order": {"agree": 5, "disagree": 0, "too_close_to_tell": 1}, "mean_difference": -5.93, "mean_absolute_difference_as_percent_of_the_mean_size": 11.3, "mean_absolute_difference_in_changes_between_members_as_percent_of_their_mean_size": 2.7}, "r²SCAN-D4 against ωB97M-V": {"on_each_member's_sign": {"agree": 4, "disagree": 0}, "on_each_pair's_order": {"agree": 5, "disagree": 0, "too_close_to_tell": 1}, "mean_difference": -1.6, "mean_absolute_difference_as_percent_of_the_mean_size": 3.1, "mean_absolute_difference_in_changes_between_members_as_percent_of_their_mean_size": 5.8}, "ωB97M(2) against ωB97M-V": {"on_each_member's_sign": {"agree": 4, "disagree": 0}, "on_each_pair's_order": {"agree": 5, "disagree": 0, "too_close_to_tell": 1}, "mean_difference": 0.75, "mean_absolute_difference_as_percent_of_the_mean_size": 2.2, "mean_absolute_difference_in_changes_between_members_as_percent_of_their_mean_size": 4.7}, "CCSD(T) against ωB97M-V": {"on_each_member's_sign": {"agree": 4, "disagree": 0}, "on_each_pair's_order": {"agree": 5, "disagree": 0, "too_close_to_tell": 1}, "mean_difference": 3.3, "mean_absolute_difference_as_percent_of_the_mean_size": 6.3, "mean_absolute_difference_in_changes_between_members_as_percent_of_their_mean_size": 4.9}}}, {"quantity": "the length of the bond that breaks, in Å", "methods_and_checks": ["Relaxed in PBE0-D3(BJ), in the DFT code. On 33 measured gas-phase bond lengths, PBE0-D3(BJ) is off by a mean of 0.009 Å (0.5%), and passes the marks that were set beforehand."], "members": [{"member": "BMe3(OMe2)", "PBE0-D3(BJ)": 1.829}, {"member": "AlMe3(OMe2)", "PBE0-D3(BJ)": 2.023}, {"member": "GaMe3(OMe2)", "PBE0-D3(BJ)": 2.229}, {"member": "InMe3(OMe2)", "PBE0-D3(BJ)": 2.446}]}]}